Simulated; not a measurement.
{"film": "amorphous In–Ga–Zn oxide (In:Ga:Zn = 1:3:2)", "defect": "one added H", "method": "Plane-wave PAW DFT in VASP 6.6.1, with the potentials In_d, Ga_d_GW, Zn, O and H, at 450 eV, in a periodic amorphous cell of about 72 metal atoms, made self-consistent at the one k-point (¼, ¼, ¼). Each run begins with a rough one in PBEsol, which in a charged cell gives a BRMIX warning, as it starts from neutral atoms. Every run is a single point at a structure that r²SCAN relaxed in our DFT code, in a cell that a learned potential had quenched. A defect's structure is a minimum from a search about one site. It needn't be the lowest there, nor its charge the stable one. The cell has one defect for about 100 O, and a uniform background cancels any charge. Its O are matched to the perfect film's by the least movement, which also names any vacant site, and a distance from the defect is from the nearest of that site and its H. r²SCAN and LAK are meta-GGAs, and HSE06 is a screened hybrid. A hyperfine coupling, as ESR or ENDOR sees it, is between the cell's one unpaired electron and a nucleus, with the atoms at rest, scalar relativity and no spin–orbit coupling. It has an isotropic (Fermi contact) part and a dipolar one, and its principal values include both. The core's polarisation is included for O, and left out for the metals. The nuclear g-factors are 5.586 for ¹H, −0.758 for ¹⁷O, 1.231 for ¹¹⁵In, 1.344 for ⁶⁹Ga and 0.350 for ⁶⁷Zn, from PySCF's table. An atom's spin is that within its own sphere, so the atoms' spins add up to less than one, and H's small sphere holds only about 37% of a neutral H atom's. The spread is the share of the atoms over which the spin lies, by the participation ratio of their spins' sizes. The pattern's standard deviation is that in field of all the ESR lines together, resolved splittings included, from the couplings of all the cell's In, Ga and H, taken as those isotopes, over all directions, at a g of 2 and in a much greater field. It isn't one line's width, and where one nucleus gives most of it, ESR may see separate lines. In, Ga and Zn count as bonded to O within 2.65, 2.35 and 2.5 Å, and to H within 2.45, 2.2 and 2.25, and H to O within 1.3.", "film's_making": "The film is modelled by 8 cubic, periodic and stoichiometric cells of 168 atoms, with no surface and no hydrogen of their own. A learned potential cooled each from a melt, at 10 K/ps from 1,900 to 700 K, at no pressure. r²SCAN relaxed the cells to zero pressure, though a cube keeps a shear stress of about 1 GPa, and aged them: it put a vacancy (neutral, and +2) or a proton at each O, or a hydride beside each metal atom, relaxed, undid that and relaxed again, and kept any form that was over 0.04 eV lower with no O–O or metal–metal bond. A wider search can still find lower ones. A sputtered or ALD film isn't made so, and its structure may differ.", "known_errors": "Such a form is almost never the stable one, and many sites have none. Of about 2,100, 99% lay over the mean of the two neighbouring charges in HSE06, and a neutral H atom by 1.7 to 3.2 eV. In eight small radicals in r²SCAN, each element's largest principal values were on average within 3% of those of PySCF with all electrons. In another, whose spin lies in a p orbital of O, r²SCAN's isotropic part there was 50% too large, and HSE06's 4%. At a Zn with spin in its d shell, the core's term that is left out can exceed the isotropic coupling. In six defects' cells in r²SCAN, four k-points moved the largest isotropic coupling by at most 3%, though in three the gap closed, so a larger cell, which wasn't tried, might not hold the electron so. LAK's and HSE06's values are at r²SCAN's structure, and would differ at their own. No second code has repeated a film.", "lab_check": "Against the largest principal values at ten nuclei, of interstitial Zn in ZnSe, H in CaF₂, muonium in MgO and the radicals ZnH, GaO and InO, HSE06's median miss was 5%, with eight within 30%, which passes our bars of 15% and three quarters. r²SCAN's was 5%, and LAK's 6%. But the only Ga and In among them, in GaO and InO, were 46 and 68% too small in HSE06, 30 and 44% in r²SCAN, and 10 and 12% in LAK. We found no measured coupling of a vacancy, or in a film.", "series": "Hyperfine couplings: added H atoms in amorphous In–Ga–Zn oxide (In:Ga:Zn = 1:3:2)", "cell": {"name": "cell 2, site 167", "atoms_with_no_defect": "In12 Ga36 Zn24 O96", "side_Å": 12.81, "film's_density_g/cm³": 5.48}, "charge": "0", "hydrogen_is": "H on metal", "electrons": "one fewer than O²⁻, OH⁻, H⁻ and H₂ need, as with a neutral H atom or a hole on O", "spin's_spread": {"r²SCAN": 0.037, "LAK": 0.037, "HSE06": 0.031}, "atom_with_the_most_spin_in_its_sphere": {"r²SCAN": "O 125", "LAK": "O 125", "HSE06": "H 168"}, "nuclei,_which_are_any_H_and_the_atoms_with_the_most_spin_or_contact_density": [{"nucleus": "¹H of atom 168", "neighbours_(and_how_many_O_each_metal_has)": "Zn at 1.79 Å (4 O), Ga at 1.95 Å (5 O); nearest O at 2.37 and 2.49 Å", "spin_in_s,_p_and_d": {"r²SCAN": "0.194 0.000 0.000", "LAK": "0.189 0.000 0.000", "HSE06": "0.223 0.000 0.000"}, "isotropic_coupling_MHz": {"HSE06": 845}, "principal_values_MHz": {"HSE06": [842, 843, 850]}}, {"nucleus": "¹⁷O of atom 125", "neighbours_(and_how_many_O_each_metal_has)": "Ga at 1.83 Å (4 O), Zn at 1.93 Å (4 O), Zn at 1.96 Å (4 O)", "from_the_defect_Å": 2.37, "in_the_perfect_film": "Ga at 1.79 Å (4 O), Zn at 1.93 Å (4 O), Zn at 1.94 Å (4 O)", "moved_from_there_Å": 0.06, "spin_in_s,_p_and_d": {"r²SCAN": "0.004 0.190 0.000", "LAK": "0.005 0.203 0.000", "HSE06": "0.004 0.199 0.000"}, "isotropic_coupling_MHz": {"HSE06": -22}, "principal_values_MHz": {"HSE06": [17, 17, -98]}}, {"nucleus": "¹⁷O of atom 110", "neighbours_(and_how_many_O_each_metal_has)": "Ga at 1.84 Å (5 O), Zn at 1.93 Å (4 O), Zn at 1.96 Å (4 O)", "from_the_defect_Å": 2.49, "in_the_perfect_film": "Ga at 1.80 Å (4 O), Zn at 1.95 Å (5 O), Zn at 1.97 Å (4 O)", "moved_from_there_Å": 0.61, "spin_in_s,_p_and_d": {"r²SCAN": "0.002 0.111 0.000", "LAK": "0.002 0.115 0.000", "HSE06": "0.002 0.110 0.000"}, "isotropic_coupling_MHz": {"HSE06": -5.2}, "principal_values_MHz": {"HSE06": [16.2, 17.0, -48.7]}}, {"nucleus": "⁶⁷Zn of atom 54", "neighbours": "O at 1.96, 1.96, 1.98 and 2.10 Å; H at 1.79 Å; nearest metal Zn at 2.96 Å", "from_the_defect_Å": 1.79, "in_the_perfect_film": "O at 1.94, 1.94, 1.97 and 2.17 Å; nearest metal Zn at 2.86 Å", "moved_from_there_Å": 0.21, "spin_in_s,_p_and_d": {"r²SCAN": "-0.011 -0.003 0.067", "LAK": "-0.012 -0.005 0.072", "HSE06": "-0.012 -0.001 0.056"}, "isotropic_coupling_MHz": {"HSE06": -54.5}, "principal_values_MHz": {"HSE06": [-44.9, -50.9, -67.7]}}, {"nucleus": "⁶⁹Ga of atom 18", "neighbours": "O at 1.84, 1.90, 1.99, 2.05 and 2.32 Å; H at 1.95 Å; nearest metal Zn at 2.74 Å", "from_the_defect_Å": 1.95, "in_the_perfect_film": "O at 1.80, 1.87, 1.87 and 1.92 Å; nearest metal Zn at 2.83 Å", "moved_from_there_Å": 0.29, "spin_in_s,_p_and_d": {"r²SCAN": "-0.011 0.001 0.019", "LAK": "-0.010 0.000 0.019", "HSE06": "-0.012 0.002 0.020"}, "isotropic_coupling_MHz": {"HSE06": -238}, "principal_values_MHz": {"HSE06": [-216, -247, -252]}}, {"nucleus": "⁶⁷Zn of atom 59", "neighbours": "O at 1.91, 1.93, 1.93 and 2.04 Å; nearest metal Zn at 2.90 Å", "from_the_defect_Å": 3.13, "in_the_perfect_film": "O at 1.93, 1.93, 1.97 and 2.05 Å; nearest metal Zn at 2.86 Å", "moved_from_there_Å": 0.1, "spin_in_s,_p_and_d": {"r²SCAN": "-0.003 -0.003 0.018", "LAK": "-0.004 -0.004 0.019", "HSE06": "-0.003 -0.003 0.011"}, "isotropic_coupling_MHz": {"HSE06": -11.0}, "principal_values_MHz": {"HSE06": [-9.2, -10.2, -13.5]}}, {"nucleus": "⁶⁹Ga of atom 30", "neighbours": "O at 1.83, 1.84, 1.90 and 1.91 Å; nearest metal Zn at 2.97 Å", "from_the_defect_Å": 2.79, "in_the_perfect_film": "O at 1.79, 1.85, 1.88 and 1.93 Å; nearest metal Zn at 2.93 Å", "moved_from_there_Å": 0.08, "spin_in_s,_p_and_d": {"r²SCAN": "-0.002 -0.003 0.001", "LAK": "-0.003 -0.004 0.001", "HSE06": "-0.002 -0.003 0.000"}, "isotropic_coupling_MHz": {"HSE06": -41.2}, "principal_values_MHz": {"HSE06": [-40.9, -42.7]}}], "ESR_pattern's_standard_deviation_mT": {"whole": {"r²SCAN": 16.1, "LAK": 15.7, "HSE06": 18.1}, "without_the_nucleus_that_adds_most": {"r²SCAN": 8.9, "LAK": 9.0, "HSE06": 10.0}}, "run_times": ["r²SCAN single point with spin, and hyperfine couplings, in VASP (169 atoms): 1,854 s on 16 vCPUs (Intel Xeon).", "LAK single point with spin, and hyperfine couplings, in VASP (169 atoms): 1,788 s on 16 vCPUs (Intel Xeon).", "HSE06 single point with spin, and hyperfine couplings, in VASP (169 atoms): 4,462 s on 32 vCPUs (AMD EPYC)."]}